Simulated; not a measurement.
{"material": "amorphous SiO₂/largely crystalline HfO₂ with an oxide layer of 75% Ti and 25% Ga", "family": "dipole layers between amorphous silica and largely crystalline hafnia", "design": {"dopant": "Ga", "codopant": "Ti", "share": 75}, "added_cations_1e14_per_cm2": {"Ga": 1.81, "Ti": 5.44}, "method": "Learned potentials made this structure. NEP89 quenched the two films, and PET-MAD relaxed them, and then, with every mass set to 25 u, melted the middle of the stack at 5000 K, held it at 3200 K for 4.5 ps, cooled it to 1400 K in 9 ps and then to 100 K, and relaxed it. r²SCAN at 500 eV (PAW, Γ point, dipole correction) then relaxed it for up to 12 steps, towards 0.12 eV/Å. Atoms tagged 0 stayed where the potentials put them, and those tagged 2 moved as one body. The undoped stacks' and crystalline oxides' values were calculated beforehand in the DFT code, with the same PAW files. A threshold shift is the vacuum step of a blank, which is the same stack with a layer of HfO₂, less this stack's.", "check_against_measurements": "This method missed its check: for six elements, differences between mean shifts were 0.32 V off, where 0.25 was allowed and predicting no change gives 0.44. That supports a large change's direction, and not its size. The other quantities are unchecked. No measured shift was compared for Ga. Measured with Ti alone, in other stacks: about +0.25 V for 1 nm of its oxide (Maeng et al., Applied Physics Letters 96, 082905, 2010).", "limits": "There is no silicon channel, gate metal or fixed charge, and the layer was put at the interface by hand. The potentials have no explicit long-range electrostatics. PET-MAD's energies favour large dipoles more than r²SCAN's do, so it probably exaggerates differences between layers. The slab's free faces can set its gap. The melt's height is fixed by an assumed volume for each oxide, which the added thickness mostly repeats.", "note": "This is one small glass. Its step scatters from glass to glass by 0.6 to 1.2 V, depending on the layer, so only the mean of many is a prediction. A state's shares are as the DFT code divides it among the atoms, and another division would give other shares.", "zero_of_the_shifts": "The blank only adds HfO₂ to HfO₂, which should shift nothing, yet its vacuum step lies 0.26 ± 0.05 V from that of the stack with no layer, for an unknown cause. So the zero of these shifts is unsure by about that much, and those from the blank were mostly more negative than the measured ones.", "threshold_shift_of_all_cells_V": {"mean": 0.003, "standard_error": 0.065, "cells": 126, "mean_from_the_stack_with_no_layer": 0.259}, "r2SCAN": {"vacuum_step_hafnia_less_silica_eV": -2.266, "slab_gap_eV": 3.403, "highest_filled_state_shares": {"O": 0.95, "Si": 0.01, "Hf": 0.03, "Ga": 0.0, "Ti": 0.02}, "lowest_empty_state_shares": {"O": 0.23, "Si": 0.01, "Hf": 0.06, "Ga": 0.0, "Ti": 0.7}, "threshold_shift_V": 0.37, "largest_force_left_eV_per_angstrom": 0.099, "dopants": {"Ga": {"effective_coordination_number": 4.0, "oxygen_bond_angstrom": 1.884, "share_of_its_oxygens_on_Si": 0.12, "share_of_its_oxygens_on_Hf": 0.88}, "Ti": {"effective_coordination_number": 4.55, "oxygen_bond_angstrom": 1.891, "share_of_its_oxygens_on_Si": 0.39, "share_of_its_oxygens_on_Hf": 0.64}}, "Si_O_Si_bridges": 42, "oxygens_on_one_Si": 13, "O_O_bonds": 0}, "structure_from_the_learned_potentials": {"cell_angstrom": [10.5, 10.5, 29.0], "elements": "O O O O Si Si O Si Si Si Si O O Si O O O O Si O O O Si O O O Si Si O Si Si Si Si O O O O Si O O O Si O Si O O O O Si O O O O O O Si Si O Si O O O O O Si O O O O Si O O Hf O O O O O O O O O O O O O O Hf O Hf O Hf O O Hf O O O O O Hf Hf O Hf O O O O O Hf O Hf Hf Hf O Hf O Hf O Hf O O O O O O Hf Hf Hf O Hf O O O Hf Hf Hf O O O O Hf Hf O O O O O O Ga Ti O Ti O O O O O Ti Ti O Ti O Ti Ga O O", "tags": "11100110101111110100100100100100010101110111101110000011010011101010010111211112112221122211221212112121222222211222121212121112221211212112111211111111111111111111111", "positions_angstrom": [[1.899, 4.032, 11.086], [0.653, 6.255, 10.788], [10.406, 7.171, 13.544], [1.158, 9.436, 7.312], [10.282, 9.322, 8.118], [5.737, 7.73, 12.603], [4.208, 2.868, 13.017], [3.871, 9.848, 6.626], [3.537, 3.332, 14.434], [7.702, 5.45, 6.578], [3.793, 0.237, 9.497], [3.459, 7.032, 10.461], [4.581, 4.309, 15.154], [6.931, 7.349, 15.448], [6.338, 9.236, 12.455], [8.775, 2.687, 12.475], [6.388, 6.367, 6.378], [1.084, 2.183, 12.593], [8.786, 3.986, 8.971], [4.925, 8.612, 6.456], [10.313, 4.318, 9.355], [4.45, 1.598, 8.948], [5.206, 7.167, 7.139], [0.865, 7.476, 15.784], [5.641, 7.363, 8.704], [8.546, 9.056, 5.538], [2.866, 7.523, 11.9], [4.771, 2.083, 7.434], [7.656, 3.997, 5.843], [1.18, 4.95, 9.943], [1.164, 9.407, 5.7], [3.706, 4.853, 8.034], [9.131, 0.048, 5.941], [4.753, 5.053, 9.311], [3.899, 6.18, 7.099], [7.924, 3.549, 10.221], [9.299, 10.493, 7.571], [8.032, 3.957, 11.776], [6.128, 1.329, 12.045], [3.357, 3.925, 18.091], [9.624, 7.906, 7.658], [0.074, 9.039, 11.19], [2.343, 6.483, 12.998], [5.823, 2.652, 12.926], [4.905, 10.023, 10.444], [0.422, 7.996, 5.292], [2.493, 0.605, 10.358], [5.908, 6.767, 11.287], [4.976, 6.549, 9.963], [3.931, 3.467, 7.203], [6.352, 2.299, 7.302], [4.395, 0.877, 6.391], [0.125, 0.099, 5.235], [2.744, 9.601, 5.441], [8.213, 0.538, 18.418], [1.325, 3.783, 12.57], [9.46, 7.758, 6.022], [9.494, 7.908, 11.495], [7.792, 2.586, 6.649], [8.871, 6.288, 5.802], [8.63, 5.478, 11.851], [6.497, 3.982, 12.296], [6.286, 7.068, 13.977], [8.246, 1.367, 5.659], [5.326, 10.424, 11.969], [8.867, 2.793, 7.86], [2.205, 4.142, 13.921], [2.251, 5.004, 8.733], [7.91, 5.144, 8.183], [10.002, 6.374, 12.064], [3.472, 9.816, 8.214], [0.121, 9.359, 9.643], [7.008, 2.175, 18.3], [5.557, 0.148, 17.804], [1.454, 9.452, 23.763], [0.83, 2.067, 16.91], [1.12, 10.438, 14.123], [8.695, 5.999, 20.078], [3.618, 8.31, 17.854], [6.697, 5.954, 23.765], [3.003, 9.366, 20.1], [10.454, 10.499, 11.867], [1.769, 7.702, 21.946], [9.512, 9.457, 23.713], [9.508, 5.961, 23.72], [8.312, 9.288, 20.174], [2.962, 9.937, 16.06], [5.549, 0.704, 23.334], [4.299, 4.212, 21.753], [8.141, 5.958, 22.243], [5.59, 9.473, 19.974], [4.356, 7.746, 19.663], [4.299, 0.704, 21.748], [7.025, 4.206, 21.95], [9.877, 3.355, 16.337], [7.024, 0.706, 21.949], [6.143, 7.274, 18.85], [4.255, 5.964, 23.711], [0.746, 4.458, 18.344], [8.829, 4.713, 17.925], [5.553, 4.206, 23.337], [4.298, 0.569, 19.608], [7.023, 7.706, 21.952], [4.522, 4.077, 19.604], [1.772, 0.704, 21.946], [9.551, 0.706, 21.759], [9.511, 2.456, 23.714], [6.698, 9.456, 23.765], [1.77, 4.208, 21.94], [2.887, 9.454, 22.229], [4.256, 9.457, 23.702], [1.763, 9.313, 18.024], [2.07, 0.428, 12.262], [0.306, 0.704, 23.34], [9.55, 4.208, 21.76], [5.549, 7.705, 23.338], [0.214, 2.272, 19.649], [0.307, 4.205, 23.341], [8.965, 10.418, 14.105], [0.304, 7.703, 23.344], [7.938, 2.903, 16.58], [1.453, 5.951, 23.764], [2.67, 0.705, 18.296], [1.454, 2.458, 23.757], [5.496, 2.724, 17.052], [3.112, 2.442, 20.18], [10.072, 8.876, 14.913], [2.89, 5.956, 22.232], [8.139, 9.456, 22.242], [4.256, 2.457, 23.702], [9.655, 4.113, 19.659], [6.698, 2.456, 23.761], [0.21, 4.915, 12.936], [0.01, 5.118, 15.739], [8.141, 2.456, 22.24], [9.744, 7.882, 19.634], [2.888, 2.457, 22.227], [5.55, 2.18, 19.704], [8.238, 2.684, 19.976], [9.552, 7.703, 21.759], [10.131, 2.323, 14.724], [1.914, 2.663, 18.503], [7.032, 9.233, 18.559], [4.298, 7.704, 21.75], [6.339, 4.598, 18.811], [6.124, 8.519, 16.313], [8.42, 7.928, 15.34], [8.49, 7.745, 18.09], [6.899, 5.908, 16.309], [9.645, 0.71, 19.74], [1.119, 6.024, 17.084], [0.238, 9.73, 19.395], [7.441, 5.941, 18.215], [6.417, 2.522, 14.428], [4.152, 8.057, 12.718], [0.431, 9.921, 16.567], [3.579, 5.922, 20.057], [3.939, 0.132, 12.798], [6.203, 3.695, 15.816], [1.262, 6.038, 14.407], [0.942, 7.392, 18.534], [9.713, 1.305, 13.284], [2.936, 2.033, 15.19], [1.705, 0.735, 15.672], [4.588, 9.454, 16.673], [1.708, 8.734, 11.708], [2.444, 5.718, 16.055]]}, "structure_after_r2SCAN": {"cell_angstrom": [10.5, 10.5, 29.0], "elements": "O O O O Si Si O Si Si Si Si O O Si O O O O Si O O O Si O O O Si Si O Si Si Si Si O O O O Si O O O Si O Si O O O O Si O O O O O O Si Si O Si O O O O O Si O O O O Si O O Hf O O O O O O O O O O O O O O Hf O Hf O Hf O O Hf O O O O O Hf Hf O Hf O O O O O Hf O Hf Hf Hf O Hf O Hf O Hf O O O O O O Hf Hf Hf O Hf O O O Hf Hf Hf O O O O Hf Hf O O O O O O Ga Ti O Ti O O O O O Ti Ti O Ti O Ti Ga O O", "tags": "11100110101111110100100100100100010101110111101110000011010011101010010111211112112221122211221212112121222222211222121212121112221211212112111211111111111111111111111", "positions_angstrom": [[1.883, 3.825, 11.062], [0.779, 6.119, 10.895], [10.497, 6.954, 13.666], [1.158, 9.436, 7.312], [10.282, 9.322, 8.118], [5.868, 7.575, 12.616], [4.369, 2.681, 13.001], [3.871, 9.848, 6.626], [3.662, 3.05, 14.425], [7.702, 5.45, 6.578], [3.849, 0.208, 9.498], [3.542, 6.916, 10.544], [4.716, 3.885, 15.29], [7.06, 7.069, 15.502], [6.453, 9.075, 12.382], [8.938, 2.51, 12.353], [6.388, 6.367, 6.378], [1.18, 2.006, 12.726], [8.786, 3.986, 8.971], [4.925, 8.612, 6.456], [10.313, 4.318, 9.362], [4.45, 1.598, 8.948], [5.206, 7.167, 7.139], [0.953, 7.127, 15.941], [5.641, 7.363, 8.704], [8.546, 9.056, 5.538], [2.974, 7.384, 11.997], [4.771, 2.083, 7.434], [7.656, 3.997, 5.843], [1.213, 4.845, 9.962], [1.164, 9.407, 5.7], [3.706, 4.853, 8.034], [9.131, 0.048, 5.941], [4.788, 5.017, 9.281], [3.899, 6.18, 7.099], [7.93, 3.559, 10.232], [9.299, 10.493, 7.571], [8.156, 3.826, 11.802], [6.275, 1.174, 11.954], [3.366, 3.341, 18.192], [9.624, 7.906, 7.658], [0.194, 8.918, 11.203], [2.427, 6.385, 13.136], [5.977, 2.429, 12.923], [5.0, 9.951, 10.367], [0.422, 7.996, 5.292], [2.585, 0.521, 10.438], [6.012, 6.634, 11.278], [5.044, 6.491, 9.963], [3.931, 3.467, 7.203], [6.352, 2.299, 7.302], [4.395, 0.877, 6.391], [0.125, 0.099, 5.235], [2.744, 9.601, 5.441], [8.218, -0.032, 18.564], [1.426, 3.596, 12.593], [9.46, 7.758, 6.022], [9.651, 7.781, 11.608], [7.792, 2.586, 6.649], [8.871, 6.288, 5.802], [8.764, 5.337, 11.948], [6.674, 3.808, 12.455], [6.453, 6.93, 13.997], [8.246, 1.367, 5.659], [5.456, 10.272, 11.894], [8.867, 2.793, 7.86], [2.393, 3.954, 13.898], [2.251, 5.004, 8.733], [7.91, 5.144, 8.183], [10.129, 6.232, 12.151], [3.472, 9.816, 8.214], [0.128, 9.26, 9.656], [6.956, 1.556, 18.37], [5.59, -0.368, 18.012], [1.482, 8.882, 23.89], [0.986, 1.686, 16.821], [1.271, 10.139, 14.187], [8.705, 5.435, 20.243], [3.634, 7.857, 17.953], [6.724, 5.384, 23.892], [3.017, 8.823, 20.245], [10.595, 10.367, 11.907], [1.796, 7.132, 22.073], [9.539, 8.887, 23.84], [9.536, 5.391, 23.847], [8.354, 8.725, 20.309], [3.171, 9.529, 16.012], [5.577, 0.134, 23.461], [4.326, 3.641, 21.88], [8.168, 5.387, 22.37], [5.589, 8.907, 20.136], [4.335, 7.207, 19.778], [4.326, 0.134, 21.875], [7.052, 3.636, 22.077], [9.938, 2.986, 16.481], [7.051, 0.135, 22.076], [6.112, 6.718, 18.97], [4.282, 5.394, 23.838], [0.705, 3.865, 18.365], [8.851, 4.33, 18.01], [5.58, 3.636, 23.464], [4.279, 0.017, 19.743], [7.05, 7.136, 22.079], [4.528, 3.537, 19.691], [1.8, 0.134, 22.073], [9.579, 0.135, 21.886], [9.538, 1.885, 23.841], [6.725, 8.886, 23.892], [1.797, 3.638, 22.067], [2.914, 8.883, 22.356], [4.283, 8.886, 23.83], [1.718, 8.772, 18.059], [2.205, 0.268, 12.334], [0.334, 0.134, 23.468], [9.578, 3.638, 21.888], [5.576, 7.135, 23.465], [0.161, 1.696, 19.672], [0.334, 3.634, 23.468], [9.123, 10.16, 14.123], [0.332, 7.132, 23.471], [7.993, 2.417, 16.793], [1.481, 5.38, 23.891], [2.662, 0.14, 18.373], [1.481, 1.887, 23.884], [5.515, 1.964, 16.979], [3.092, 1.876, 20.289], [10.169, 8.621, 14.964], [2.917, 5.385, 22.359], [8.166, 8.886, 22.369], [4.284, 1.886, 23.829], [9.593, 3.578, 19.752], [6.725, 1.885, 23.888], [0.349, 4.738, 13.017], [0.086, 4.744, 15.817], [8.169, 1.885, 22.367], [9.74, 7.281, 19.756], [2.916, 1.887, 22.354], [5.53, 1.657, 19.796], [8.195, 2.188, 20.052], [9.579, 7.132, 21.886], [9.955, 2.17, 14.75], [1.894, 2.098, 18.589], [7.03, 8.673, 18.724], [4.326, 7.134, 21.877], [6.269, 4.021, 18.689], [6.232, 8.128, 16.475], [8.532, 7.695, 15.475], [8.475, 7.197, 18.231], [7.014, 5.607, 16.316], [9.656, 0.114, 19.844], [1.166, 5.556, 17.164], [0.244, 9.153, 19.461], [7.384, 5.448, 18.171], [6.545, 2.104, 14.414], [4.287, 7.874, 12.803], [0.554, 9.57, 16.618], [3.576, 5.369, 20.179], [4.098, -0.043, 12.767], [6.27, 3.076, 15.914], [1.37, 5.782, 14.505], [0.948, 6.842, 18.663], [9.771, 1.129, 13.298], [3.031, 1.693, 15.047], [1.952, 0.337, 15.71], [4.655, 8.976, 16.805], [1.83, 8.601, 11.738], [2.529, 5.333, 16.16]]}, "run_times": ["melt and quench of 2 cells with the learned potential PET-MAD, 64 runs (167 atoms): 2,525 to 5,817 s each on 4 vCPUs (AMD EPYC, Intel Xeon).", "r²SCAN relaxation, 128 runs (167 atoms): 104 to 1,191 s each on 16 vCPUs (AMD EPYC, Intel Xeon).", "HSE06 single point, 4 runs (167 atoms): 773 to 1,158 s each on 16 vCPUs (Intel Xeon)."]}